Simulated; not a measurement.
{"formula": "Cs2AgNbS4", "space_group": "Fddd", "property": "Seebeck coefficient against doping and temperature", "of": {"carriers": "holes"}, "method": {"name": "Boltzmann equation at a constant relaxation time, on HSE06's bands with spin–orbit coupling, as our own script fitted them to its levels and r²SCAN's", "program": "The DFT code and BoltzTraP2 26.3.1", "known_error": "In our only tests with gaps over 1 eV in r²SCAN, on three oxides and TiCoSb, whose gaps reach 2.2 eV, it fell short of all 14 measured coefficients, typically by a third. Our checks add no k-points between the lines that a note describes, so a value can occasionally be off by several times what they show, above all where many bands cross near an edge, as in a supercell."}, "notes": ["Each mass is that of one parabolic band with as many holes and the same conductivity or Seebeck coefficient.", "While one sign of carrier conducts, the coefficient depends on how the relaxation time changes with energy, and not on its length. The second set of values has scattering in proportion to the density of states, which in doped crystals missed measurements by more, nearly always falling short, and sometimes had the wrong sign.", "Doping only moves the Fermi level in the static crystal's bands, which is crude at 10²¹ per cm³. Phonon drag and polarons are left out, and whether the crystal can be so doped or so heated isn't calculated.", "The remaining notes are on the crystal's structure and ground state.", "r²SCAN+rVV10 puts Cu's and Ag's filled d levels too high, so such a compound's gap is typically 0.6 to 1.1 eV too narrow, and can close."], "caution": "Some of these results are doubtful; see the notes after them.", "values": {"net_doping_per_cm3": [1e+18, 1e+19, 1e+20, 1e+21], "seebeck_coefficient_microvolt_per_K": {"300 K": [688, 490, 293, 103], "600 K": [751, 552, 354, 159], "900 K": [786, 587, 389, 192]}, "seebeck_coefficient_with_scattering_by_density_of_states_microvolt_per_K": {"300 K": [666, 468, 276, 112], "600 K": [739, 540, 342, 145], "900 K": [770, 572, 373, 174]}, "seebeck_coefficient_by_axis_microvolt_per_K": {"a": {"300 K": [700, 501, 304, 110], "600 K": [758, 560, 362, 164], "900 K": [791, 593, 394, 196]}, "b": {"300 K": [646, 447, 249, 52], "600 K": [702, 504, 305, 112], "900 K": [739, 540, 342, 147]}, "c": {"300 K": [null, null, null, null], "600 K": [null, null, null, null], "900 K": [null, null, null, null]}}, "conductivity_over_relaxation_time_1e18_per_ohm_m_s": {"300 K": [0.014, 0.14, 1.4, 12], "600 K": [0.012, 0.12, 1.2, 11], "900 K": [0.011, 0.11, 1.1, 10]}, "conductivity_over_relaxation_time_by_axis_1e18_per_ohm_m_s": {"a": {"300 K": [0.033, 0.33, 3.2, 32], "600 K": [0.031, 0.31, 3.1, 30], "900 K": [0.029, 0.29, 2.9, 28]}, "b": {"300 K": [0.008, 0.079, 0.75, 4.6], "600 K": [0.0048, 0.048, 0.46, 3.5], "900 K": [0.0034, 0.034, 0.34, 2.8]}, "c": {"300 K": [null, null, null, null], "600 K": [null, null, null, null], "900 K": [null, null, null, null]}}, "fermi_level_below_the_valence_band_top_eV": {"300 K": [-0.15, -0.09, -0.02, 0.06], "600 K": [-0.34, -0.22, -0.1, 0.04], "900 K": [-0.55, -0.38, -0.19, 0.01]}, "conductivity_mass_in_electron_masses": {"300 K": [2.1, 2.1, 2.1, 2.3], "600 K": [2.3, 2.3, 2.4, 2.5], "900 K": [2.6, 2.6, 2.6, 2.8]}, "seebeck_mass_in_electron_masses": {"300 K": [4.5, 4.5, 4.5, 3.7], "600 K": [3.7, 3.7, 3.6, 3.3], "900 K": [3.2, 3.2, 3.2, 3.0]}, "highest_power_factor_over_relaxation_time_1e10_W_per_m_K2_s": {"300 K": 16, "600 K": 29, "900 K": 38}, "doping_at_that_power_factor_per_cm3": {"300 K": 4e+20, "600 K": 8e+20, "900 K": 1e+21}, "seebeck_coefficient_at_that_power_factor_microvolt_per_K": {"300 K": 174, "600 K": 174, "900 K": 192}, "gap_of_these_bands_eV": 3.17}, "structure": {"origin_choice": 2, "cell": {"a": 5.934, "b": 14.034, "c": 24.375}, "sites": [["Cs", "16g", 0.125, 0.125, 0.4453], ["Ag", "8a", 0.125, 0.125, 0.125], ["Nb", "8b", 0.125, 0.125, 0.625], ["S", "32h", 0.0924, 0.2786, 0.9297]], "relaxed_in": "r²SCAN+rVV10", "starting_structure": "a measured one from the Crystallography Open Database"}, "ground_state": {"method": "r²SCAN+rVV10", "program": "dft", "energy_above_hull_meV_per_atom": 0, "magnetic_order": "none"}, "notes_on_the_results": {"notes": ["The bands are r²SCAN's, corrected by a fit to HSE06's own levels at 36 k-points. Near the edges the fit misses a point that is left out of it by about 4 meV, on average.", "The bands have a gap of 3.17 eV, against a gap of 2.51 eV in r²SCAN with spin–orbit coupling.", "The sums count the calculated bands' states within 1.2 eV of the band edges, with BoltzTraP2's limit on the Fermi function's argument (fd._FD_XMAX) set to 60. For the second set, our script finds the mean squared velocity at each energy in bins of 0.005 meV, on up to eight randomly shifted k-meshes.", "BoltzTraP2 interpolated the bands from 509 k-points that symmetry leaves distinct, and misses further points near the edges by about 1 meV. The crystal's lattice planes lie up to 12.2 Å apart, so each k-point near a band edge was put on a line of 16 across the zone, at right angles to those planes. As a check, the sums were repeated with lines of half as many, and with a Fourier series that is smoother from one line to the next, each time with other random shifts. That changes the given tables of Seebeck coefficients and conductivities by 2% or less, with a coefficient's size taken as at least 86 μV/K and at most 500. The values along an axis are null wherever it conducts under 2% as well as the best, since the fit's errors of a few meV can exceed the bands' own dispersion along it.", "The values without an axis are for grains of all orientations side by side. It can conduct under 5% as well along c as it does at best, so the coefficient there is of little use.", "The highest power factor is sought among the dopings of 10¹⁷ to 10²¹ per cm³ that give the coefficient the carriers' own sign, and leave the Fermi level within 0.5 eV of the gap. At 900 K it is still rising at one of those limits."]}, "run_times": {"this_property": ["r²SCAN single point, 2 runs (16 atoms): 16 s (20 k-points) and 28 s (80 k-points) on 4 vCPUs (AMD EPYC).", "r²SCAN single point with band energies, 3 runs (16 atoms, 20 k-points): from 11 s (bands at 29 k-points) to 14 s (bands at 40 k-points) on 16 vCPUs (AMD EPYC), summing to 38 s.", "r²SCAN single point with band energies (16 atoms, 20 k-points, bands at 15 k-points): 21 s on 4 vCPUs (AMD EPYC).", "r²SCAN+SOC single point with band energies, 7 runs (16 atoms, 20 k-points): from 18 s (bands at 6 k-points) to 95 s (bands at 54 k-points) on 16 vCPUs, summing to 4.8 min.", "Gaussian-process model of a hybrid's correction to the bands, 3 runs: 1 to 2 s each on 4 vCPUs (AMD EPYC), summing to 5 s.", "HSE06+SOC single point with band energies, 3 runs (16 atoms, 12 k-points, light settings): from 2.3 min (bands at 9 k-points) to 4.5 min (bands at 12 k-points) on 32 vCPUs (Intel Xeon), summing to 9.6 min.", "r²SCAN+SOC single point with band energies, 4 runs (16 atoms, 20 k-points, bands at 95 k-points): 80 s to 5.2 min each on 16 vCPUs (Intel Xeon), summing to 12 min.", "BoltzTraP2, band interpolation and Boltzmann transport, 3 runs (16 atoms, 17 bands): from 15 s to 26 s (both of those: 509 irreducible k-points) on 4 vCPUs (AMD EPYC), summing to 61 s.", "Together these used 10 vCPU-hours."]}}